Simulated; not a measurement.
{"formula": "BiSb2Te3", "space_group": "P-3m1", "property": "Bader charges", "method": {"name": "r²SCAN+rVV10, with Bader's analysis of the density", "program": "our DFT code", "known_error": "In our tests on over 100 crystals, our DFT code's and VASP's mean charges of an element differed by 0.01 e in the median, and by about 0.3 e at most, in perchlorates, where our DFT code's match a calculation with all the electrons."}, "notes": ["Sites are numbered by element in the order of the structure's list, and are given only where an element's atoms differ by 0.05 e or more.", "A Bader charge is not an oxidation state: in a salt it's usually smaller, and in an alloy it also counts how the atoms share the space.", "Our own script averages the atoms' charges, and gives any maximum of the density on a bond between two like atoms of a non-metal or metalloid to those atoms.", "Electrons between the atoms, as in an electride, count as an atom's unless the density has a maximum there.", "The values leave out spin–orbit coupling."], "caution": "The crystal's structure or ground state is in some doubt; see the notes after the results.", "structure": {"cell": {"a": 4.339, "c": 24.488}, "sites": [["Bi", "2d", "1/3", "2/3", 0.2088], ["Sb", "2c", 0, 0, 0.3725], ["Sb", "2d", "1/3", "2/3", 0.9691], ["Te", "2c", 0, 0, 0.1371], ["Te", "2d", "1/3", "2/3", 0.4403], ["Te", "2d", "1/3", "2/3", 0.7073]], "relaxed_in": "r²SCAN+rVV10", "starting_structure": "a calculated one from the Open Quantum Materials Database"}, "values": {"mean_charges_e": {"Bi": 0.72, "Sb": 0.32, "Te": -0.46}, "charges_of_unlike_sites_e": {"Sb1": 0.61, "Sb2": 0.04, "Te1": -0.44, "Te2": -0.35, "Te3": -0.58}, "mean_basin_volumes_Å3": {"Bi": 27.2, "Sb": 29.6, "Te": 37.7}}, "ground_state": {"method": "r²SCAN+rVV10", "program": "our DFT code", "energy_above_hull_meV_per_atom": 8, "magnetic_order": "none"}, "notes_on_the_results": {"notes": ["The remaining notes are on the crystal's structure and ground state.", "The ground state's bands, in r²SCAN+rVV10, touch or overlap only slightly, and that functional can close a real gap.", "Spin–orbit coupling takes the ground state's density of states at the Fermi level from 0.02 to 0.04 per eV per atom."]}, "run_times": {"this_property": ["Our DFT code, r²SCAN+rVV10 single point with Bader charges (12 atoms, 144 k-points): 36 s on 4 vCPUs (AMD EPYC)."]}}